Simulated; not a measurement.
{"property": "migration barrier of a dopant or an impurity", "host": "BAs", "host_structure": "zinc-blende", "guest": "Ti", "defect": "interstitial Ti", "charge": 0, "unpaired_electrons": 2, "choice_of_charge": "A rough first look in r²SCAN tried the charges +4, +3, +2, +1 and 0. This one was taken as the lowest of those over part of the gap. It needn't be the stable one at a given Fermi level.", "definition": "The highest point of the lowest path that was found on which the guest can travel without end in at least one direction, counted from the defect's lowest form (a form is a relaxed local minimum), at a fixed charge and spin. As for diffusion in equilibrium, the path needn't pass through that form, though a guest that starts there has to get out of it first. The guest may take a host atom's site while that atom stays beside it (within 3.3 Å for the lowest form, unless the path has a lower one, and about 4.7 Å on the way, or 0.3 Å more in the larger cell). It leaves out the energy to form the defect, and any trapping at others.", "method": "Plane-wave PAW DFT in our DFT code, on the host's r²SCAN lattice, with the supercell fixed and all atoms free. Forms were relaxed from many starts and joined by climbing-image elastic bands, in r²SCAN at 420 eV, in 64 sites with 2×2×2 k-points. The search then went on from its low forms and hops in 216 sites with one mean-value k-point. In all it took 178 relaxations and 120 bands in r²SCAN. r²SCAN's barrier is from single points on the deciding structures, at 520 eV with 2×2×2 k-points. HSE06's adds to each of those the change from r²SCAN to HSE06 in the 64-site cell, where both relaxed the forms and the bands. HSE06 had no search of its own. The number of unpaired electrons was held, and a path on which it changes could be lower. There is no zero-point, thermal, spin–orbit or added dispersion term.", "known_errors": "Against measured barriers of interstitials, r²SCAN missed 13 in covalent semiconductors, mostly silicon, by 0.11 eV on average (at worst 0.75 too low); 5 of H, Li and He in TiO₂, SnO₂ and In₂O₃ by 0.42 eV on average (at worst 1.15 too low); and 10 loosely measured ones, most in nitrides, by 0.43 eV on average (at worst 1.15 too low). HSE06 did about as well. None was of a halogen or in HfO₂, ZrO₂ or Al₂O₃, and a measured barrier can include trapping or be along a harder direction. The search can miss a lower form or path. A second one, with other random starts and twice the effort, moved 3 of 97 barriers by over 0.1 eV. VASP, on the same structures, came within 0.02 eV of 18 r²SCAN barriers of closed-shell defects in hosts with a gap, on average, and 0.11 at worst.", "migration_barrier_eV": {"r2SCAN": 2.93, "HSE06": 2.96}, "r2SCAN_barrier_is_for_travel": "in all three dimensions", "directions": {"about": "These are r²SCAN's as relaxed, and those by extent count from form A. Directions and planes are in the conventional cell, and stand for their equivalents, which together may span more dimensions than one path does. All but the lowest had a lighter search, and so are upper bounds.", "r2SCAN_barriers_by_extent_of_travel_eV": {"in all three dimensions": 2.92}}, "path": {"about": "Structures and energies here are r²SCAN's as relaxed, before the final single points, and energies count from form A. A letter stands for all of a form's copies by symmetry, and a hop may be taken either way. Up to five of the lowest forms are listed, with those on the path. Other atoms than those named may lie well off their sites. A hop's end can differ from its form's energy, since with few k-points the copies do, and since nearly alike structures count as one form.", "forms": {"A": {"r2SCAN_energy_eV": 0.0, "is": "Ti between the sites. Nearest to the guest are 4 B at 2.08 to 2.18 Å and 6 As at 2.53 to 2.55 Å."}, "B": {"r2SCAN_energy_eV": 2.02, "is": "Ti between the sites. Nearest to the guest are 4 As at 2.25 to 2.33 Å and 6 B at 2.29 to 2.62 Å."}, "C": {"r2SCAN_energy_eV": 2.69, "is": "Ti on a site of B, with a displaced B atom 2.1 Å from it. Nearest to the guest are 1 B at 2.08 Å and 4 As at 2.34 to 2.39 Å."}}, "hops": [{"hop": 1, "between": ["B", "A"], "largest_moves": "Ti by 2.0 Å", "r2SCAN_energies_along_it_eV": [2.11, 2.32, 2.92, 2.34, 0.86, 0.2, 0.0], "is_the_highest": true, "its_moments_or_occupations_change_on_the_way": true}], "a_sequence_of_hops_that_repeats": [1, 1], "at_the_highest_saddle": "Nearest to the guest are 3 B at 2.16 to 2.26 Å and 3 As at 2.32 to 2.35 Å."}, "other_spins_with_energies_over_this_lowest_form": [{"unpaired_electrons": 0, "is_a_closed_shell": true, "lowest_form_eV": {"r2SCAN": 0.07, "HSE06": 0.08}, "top_of_its_path_eV": {"r2SCAN": 2.98, "HSE06": 3.04}}], "r2SCAN_as_relaxed_by_sites_in_the_supercell_eV": {"64": 3.04, "216": 2.92, "64, for the larger cell's form and saddle": 3.04}, "structures": {"about": "The cells are the host's r²SCAN ones. The atoms are those within 4.5 Å of the guest, in Å from it, as r²SCAN relaxed them. The saddle needn't lie beside the lowest form.", "space_group": "F-43m (216)", "conventional_cell_ang": [[4.784, 0.0, 0.0], [0.0, 4.784, 0.0], [0.0, 0.0, 4.784]], "supercell_ang": [[0.0, -14.351, 0.0], [-14.351, 0.0, 0.0], [0.0, 0.0, -14.351]], "lowest_form": ["Ti 0.00 0.00 0.00", "B -1.22 -1.20 1.20", "B -1.26 1.24 -1.24", "B 1.25 1.25 1.26", "B 1.25 -1.26 -1.25", "As 2.53 0.02 -0.02", "As 0.03 2.53 -0.02", "As 0.03 0.02 -2.53", "As 0.05 -2.54 -0.06", "As 0.05 0.06 2.54", "As -2.55 0.04 -0.04", "B 1.24 -3.61 1.20", "B 1.25 -1.20 3.61", "B -3.62 1.24 1.20", "B -3.62 -1.20 -1.24", "B -1.20 -3.62 -1.25", "B -1.20 1.25 3.62", "B -1.19 3.64 1.20", "B -1.19 -1.20 -3.64", "B 3.64 -1.19 1.19", "B 1.24 3.64 -1.23", "B 1.24 1.23 -3.64", "B 3.64 1.23 -1.23", "As -2.38 -2.38 2.38", "As 2.41 -2.38 2.38", "As -2.38 2.41 2.38", "As -2.38 -2.38 -2.42", "As 2.42 2.41 -2.41", "As -2.39 2.43 -2.43", "As 2.44 2.44 2.40", "As 2.44 -2.40 -2.44"], "highest_saddle": ["Ti 0.00 0.00 0.00", "B -0.37 -2.00 0.72", "B 2.00 0.38 0.72", "B -0.64 0.64 -2.07", "As 0.59 2.03 -0.95", "As -2.03 -0.59 -0.95", "As 0.83 -0.83 2.04", "As -1.69 1.69 1.64", "B -0.50 0.50 2.94", "B -3.00 0.55 0.46", "B -0.55 3.00 0.46", "B 1.83 -1.83 -1.86", "As 0.69 -3.08 -0.65", "As 3.08 -0.69 -0.65", "As 0.64 -0.64 -3.11", "As -1.73 -3.08 1.73", "As 3.08 1.73 1.73", "As -1.80 1.80 -3.19", "B -3.04 -1.92 -2.00", "B 1.93 3.04 -2.00", "B 2.01 -2.01 3.07"]}, "warnings_in_any_run_including_those_set_aside": {"cutoff_below_recommended": "The cutoff of 420 eV is below the recommended 500 eV.", "changed_orbitals": "An atom's p, d or f electrons moved to other orbitals or atoms between two SCF runs.", "neb_electronic_states": "The barrier may be based on energies from two different electronic states.", "neb_end_point": "The last end point has a residual force of 0.0824 eV/Å, so the barrier from this end point is underestimated.", "lost_moment": "An atom or the cell lost its initial magnetic moment."}, "run_times": ["a first look at one charge, with several r²SCAN relaxations side by side, in our DFT code (65 atoms): 851 s on 16 vCPUs (AMD EPYC).", "a stretch of the search, which is many r²SCAN relaxations and elastic bands, in our DFT code, 11 runs (65 to 217 atoms): 702 to 6,741 s each on 16 vCPUs (AMD EPYC).", "r²SCAN single point, in our DFT code, 7 runs (65 atoms): 16 to 194 s each on 16 vCPUs (AMD EPYC).", "a stretch of the search, which is many r²SCAN relaxations and elastic bands, in our DFT code, 2 runs (217 atoms): 1,131 to 6,702 s each on 32 vCPUs (AMD EPYC, Intel Xeon).", "r²SCAN single point, at the higher cutoff and on the finer mesh, in our DFT code, 5 runs (217 atoms): 207 to 1,262 s each on 16 vCPUs (AMD EPYC).", "relaxations in r²SCAN and then in HSE06, in our DFT code, 2 runs (65 atoms): 157 to 358 s each on 16 vCPUs (AMD EPYC).", "elastic bands in r²SCAN and then in HSE06, with their ends' relaxations, in our DFT code, 3 runs (65 atoms): 974 to 1,883 s each on 16 vCPUs (AMD EPYC).", "elastic bands in r²SCAN and then in HSE06, with their ends' relaxations, in our DFT code, 2 runs (65 atoms): 1,012 to 1,706 s each on 32 vCPUs (AMD EPYC).", "HSE06 single point, in our DFT code, 2 runs (65 atoms): 120 to 328 s each on 16 vCPUs (AMD EPYC).", "r²SCAN single points that test a closed shell against spin-polarised states, in our DFT code (217 atoms): 735 s on 16 vCPUs (AMD EPYC).", "r²SCAN and HSE06 single points that test a closed shell against spin-polarised states, in our DFT code, 2 runs (65 atoms): 846 to 878 s each on 16 vCPUs (AMD EPYC)."]}